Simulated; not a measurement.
{"formula": "Zn2NiTa2O8", "space_group": "C2/c", "property": "refractive index and optical absorption", "method": {"name": "r²SCAN+U by independent particles, moved to HSE06's gap, without excitons, local fields, phonons or spin–orbit coupling", "program": "dft", "known_error": "We have no test on magnets, and in our tests on 54 other crystals with direct gaps over 1.2 eV, it missed the refractive index measured below the gap by 3% on average."}, "notes": ["In a magnet one shift for all transitions is crude, and those within an ion's own shell, which colour many such crystals, are missing.", "The onsets share the error of HSE06's gap. In our tests on 44 magnetic insulators of 3d metals, HSE06 missed the measured gap, mostly an edge of absorption, by 0.7 eV on average, and was usually too wide.", "The remaining notes are on the crystal's structure and ground state.", "In our tests on oxides of divalent Mn or Ni, the gap in r²SCAN with a U was mostly too narrow, by up to 1.8 eV.", "r²SCAN+U can choose the wrong magnetic order, or give one to a crystal that really has none."], "caution": "The crystal's structure or ground state is in some doubt; see the notes after the results.", "structure": {"cell": {"a": 18.934, "b": 5.855, "c": 5.199, "beta": 90.23}, "sites": [["Zn", "8f", 0.2194, 0.155, 0.2641], ["Ni", "4e", 0, 0.1402, 0.25], ["Ta", "8f", 0.1134, 0.339, 0.7611], ["O", "8f", 0.058, 0.121, 0.914], ["O", "8f", 0.068, 0.3843, 0.4229], ["O", "8f", 0.1785, 0.3992, 0.06], ["O", "8f", 0.1926, 0.1456, 0.634]], "relaxed_in": "r²SCAN+U (U = 2.4 eV on Ni)", "starting_structure": "a calculated one from the Materials Project"}, "values": {"refractive_index_at_long_wavelengths": 2.07, "electronic_permittivity": 4.27, "refractive_index_at_589_nm": 2.11, "refractive_index_at_589_nm_by_polarisation": {"at 19° from a": 2.09, "along b": 2.1, "at 18° from c": 2.13}, "birefringence_at_long_wavelengths": 0.032, "birefringence_at_589_nm": 0.032, "abbe_number": 36, "onset_of_direct_absorption_at_1_per_μm_eV": 5.34, "onset_above_band_gap_eV": 0.59, "onset_of_direct_absorption_at_10_per_μm_eV": 5.58, "direct_absorption_at_589_nm_per_μm": 0, "efficiency_of_an_ideal_solar_cell_0.5_μm_thick_by_direct_absorption_percent": 0.0}, "ground_state": {"method": "r²SCAN+U", "program": "dft", "energy_above_hull_meV_per_atom": 9, "magnetic_order": "ferromagnetic", "kind_of_order_is_decided_in_this_method": false}, "notes_on_the_results": {"notes": ["Every transition is moved up by 1.22 eV, which makes the least direct gap 5.10 eV, as in HSE06. The band gap in HSE06 is 4.75 eV, and without a phonon or the flip of a spin nothing is absorbed between the two.", "The transition across r²SCAN+U's least direct gap, at Γ, is weak: its Kane energy 2|p|²/m is 0.27 eV, as a mean over polarisations. That is summed over the 2 transitions within about 0.03 eV of the lowest. The first transition at that point whose mean Kane energy is 1 eV or more lies 1.13 eV higher.", "Some polarisation reaches 1 per μm at 5.17 eV, and at 5.38 eV all of them do, a spread of 0.21 eV. The first polarisation lies along a and the last along b, 90° apart. In between, the strongest absorption falls back to 1.3 per μm, at 5.32 eV.", "Up to 12 eV, the mean ε₂, smoothed by 0.1 eV, has a peak of 6.3 at 7.1 eV.", "The remaining notes are on the crystal's structure and ground state.", "The magnetic order is undecided, since the lowest states are too close to rank with confidence.", "The gap depends on the order: in r²SCAN+U and on the same k-points, another state, with opposed spins and no net moment, has a gap that is 0.17 eV wider."]}, "run_times": {"this_property": ["HSE06 single point with band energies (26 atoms, 25 k-points, bands at 6 k-points, spin-polarised): 83 s on 16 vCPUs (AMD EPYC).", "r²SCAN+U single point with independent-particle optics (26 atoms, 160 k-points, 216 bands, k·p interpolation between the k-points, spin-polarised): 1.7 min on 16 vCPUs (AMD EPYC).", "r²SCAN+U single point with independent-particle optics (26 atoms, 160 k-points, 1 k-point for the optics, 72 empty bands, spin-polarised): 80 s on 16 vCPUs (AMD EPYC).", "Together these used 71 vCPU-minutes."]}}